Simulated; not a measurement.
{"material": "amorphous SiO₂/largely crystalline HfO₂ with an oxide layer of 75% Sr and 25% Tc", "family": "dipole layers between amorphous silica and largely crystalline hafnia", "design": {"dopant": "Tc", "codopant": "Sr", "share": 75}, "added_cations_1e14_per_cm2": {"Sr": 5.44, "Tc": 1.81}, "method": "Learned potentials made this structure. NEP89 quenched the two films, and PET-MAD relaxed them, and then, with every mass set to 25 u, melted the middle of the stack at 5000 K, held it at 3200 K for 4.5 ps, cooled it to 1400 K in 9 ps and then to 100 K, and relaxed it. r²SCAN at 500 eV (PAW, Γ point, dipole correction) then relaxed it for up to 12 steps, towards 0.12 eV/Å. Atoms tagged 0 stayed where the potentials put them, and those tagged 2 moved as one body. The undoped stacks' and crystalline oxides' values were calculated beforehand in the DFT code, with the same PAW files. A threshold shift is the vacuum step of a blank, which is the same stack with a layer of HfO₂, less this stack's. In trials with Tc alone, no chain of bonds joined the silica to the hafnia in 8 of 11 cells. The shift of such a cell is that of two separate faces with the oxide between them, and not of a bonded gate stack.", "check_against_measurements": "This method missed its check: for six elements, differences between mean shifts were 0.32 V off, where 0.25 was allowed and predicting no change gives 0.44. That supports a large change's direction, and not its size. The other quantities are unchecked. Measured with Sr alone, in other stacks: the most negative of five caps of unknown dose (Kirsch et al., Applied Physics Letters, 2008), whose shifts were 0.25 to 0.6 V in size (Sivasubramani et al., VLSI Symposium 2007). No measured shift was compared for Tc.", "limits": "There is no silicon channel, gate metal or fixed charge, and the layer was put at the interface by hand. The potentials have no explicit long-range electrostatics. PET-MAD's energies favour large dipoles more than r²SCAN's do, so it probably exaggerates differences between layers. The slab's free faces can set its gap. The melt's height is fixed by an assumed volume for each oxide, which the added thickness mostly repeats.", "note": "This is one small glass. Its step scatters from glass to glass by 0.6 to 1.2 V, depending on the layer, so only the mean of many is a prediction. A state's shares are as the DFT code divides it among the atoms, and another division would give other shares.", "zero_of_the_shifts": "The blank only adds HfO₂ to HfO₂, which should shift nothing, yet its vacuum step lies 0.26 ± 0.05 V from that of the stack with no layer, for an unknown cause. So the zero of these shifts is unsure by about that much, and those from the blank were mostly more negative than the measured ones.", "threshold_shift_of_all_cells_V": {"mean": -0.883, "standard_error": 0.09, "cells": 110, "mean_from_the_stack_with_no_layer": -0.602}, "r2SCAN": {"vacuum_step_hafnia_less_silica_eV": -1.311, "slab_gap_eV": 0.683, "highest_filled_state_shares": {"Si": 0.03, "O": 0.94, "Hf": 0.0, "Sr": 0.01, "Tc": 0.01}, "lowest_empty_state_shares": {"Si": 0.0, "O": 0.45, "Hf": 0.03, "Sr": 0.0, "Tc": 0.51}, "threshold_shift_V": -0.602, "largest_force_left_eV_per_angstrom": 0.443, "dopants": {"Sr": {"effective_coordination_number": 5.42, "oxygen_bond_angstrom": 2.537, "share_of_its_oxygens_on_Si": 0.61, "share_of_its_oxygens_on_Hf": 0.48}, "Tc": {"effective_coordination_number": 4.16, "oxygen_bond_angstrom": 1.765, "share_of_its_oxygens_on_Si": 0.22, "share_of_its_oxygens_on_Hf": 0.22}}, "Si_O_Si_bridges": 39, "oxygens_on_one_Si": 18, "O_O_bonds": 0}, "structure_from_the_learned_potentials": {"cell_angstrom": [10.5, 10.5, 30.0], "elements": "Si Si O O O O Si Si O Si Si Si O O Si O O O O O Si Si Si O Si Si O O Si Si O Si O O O O O Si Si O O O O O O O O O O O Si O Si O O O Si O O O Si O O O O O O O O Si Si O O O O O O O O Hf Hf O Hf Hf O O Hf O O Hf Hf O O O Hf O O O O O O O Hf O O Hf Hf Hf Hf O O Hf Hf O O O Hf Hf O O O O O O Hf O O Hf Hf O O O O Hf O O Hf O O O Hf O Hf O O O O O Sr O O O O Sr Sr O O Sr Tc O O Tc Sr O Sr", "tags": "010100010111011111010101011000001110111100011011101101011010000110011010122222112222222112211212121211111112222112212221112122121212211111221111111111111111111111111", "positions_angstrom": [[0.085, 1.847, 6.424], [1.476, 8.642, 9.495], [5.733, 1.923, 9.087], [4.77, 1.17, 19.62], [9.48, 2.924, 5.793], [9.494, 8.159, 6.364], [8.336, 3.964, 6.42], [0.01, 9.495, 11.864], [6.788, 7.422, 6.135], [2.708, 3.899, 11.21], [6.873, 1.23, 10.078], [1.256, 1.518, 12.729], [6.843, 3.628, 5.846], [2.571, 9.678, 10.108], [3.824, 9.061, 11.001], [10.186, 4.803, 12.598], [5.64, 4.807, 14.269], [8.922, 9.673, 11.974], [8.656, 5.58, 6.316], [6.598, 9.249, 12.727], [0.212, 9.227, 6.716], [10.356, 4.789, 10.936], [4.4, 2.756, 8.692], [9.858, 3.42, 10.255], [8.275, 7.118, 6.796], [8.037, 6.478, 9.868], [0.477, 8.403, 10.778], [4.267, 8.167, 5.353], [3.259, 9.254, 6.103], [3.869, 7.798, 8.472], [1.657, 8.867, 5.992], [5.261, 3.991, 6.107], [6.919, 0.836, 14.127], [7.041, 5.29, 10.135], [7.234, 7.025, 18.358], [4.216, 2.88, 5.482], [4.585, 10.425, 11.58], [8.166, 8.156, 17.558], [4.786, 5.067, 15.622], [3.7, 3.394, 10.001], [1.594, 2.156, 5.875], [10.28, 0.24, 6.228], [2.362, 7.375, 8.9], [4.658, 8.179, 9.856], [0.559, 0.498, 11.678], [8.092, 7.309, 8.417], [8.329, 1.572, 9.441], [2.174, 2.523, 11.905], [6.602, 1.75, 11.574], [3.715, 9.208, 7.674], [1.355, 9.718, 14.51], [7.72, 7.65, 10.961], [5.203, 6.975, 6.032], [4.049, 3.74, 16.207], [8.313, 3.641, 8.001], [4.175, 6.751, 18.503], [7.462, 9.168, 11.373], [0.012, 2.103, 8.026], [9.606, 6.017, 10.231], [4.516, 6.73, 7.472], [3.172, 1.799, 6.152], [5.078, 5.465, 5.407], [3.427, 1.845, 7.763], [0.629, 4.587, 15.104], [1.463, 4.821, 10.687], [3.462, 0.288, 5.596], [4.916, 3.97, 7.719], [2.314, 8.624, 15.164], [6.941, 10.085, 10.146], [9.313, 2.744, 8.894], [10.144, 3.858, 13.991], [0.502, 9.185, 8.334], [5.881, 8.972, 19.911], [4.356, 4.309, 22.834], [1.879, 2.554, 24.592], [4.688, 6.059, 24.646], [9.938, 2.552, 24.646], [1.879, 6.056, 24.592], [1.469, 6.689, 17.381], [3.793, 2.51, 17.848], [3.245, 9.556, 23.119], [7.128, 9.558, 24.59], [5.833, 7.805, 24.22], [0.582, 4.301, 24.221], [4.356, 0.807, 22.835], [1.828, 7.807, 22.633], [0.581, 7.803, 24.22], [5.897, 6.448, 20.524], [4.739, 2.044, 13.393], [0.584, 0.802, 24.222], [8.496, 9.555, 23.119], [10.104, 1.03, 18.08], [3.813, 6.368, 15.582], [9.608, 0.804, 22.834], [3.067, 7.788, 16.887], [7.078, 7.802, 22.633], [1.963, 1.649, 16.344], [1.879, 9.554, 24.592], [3.105, 6.062, 20.974], [7.13, 6.058, 24.593], [4.925, 3.679, 19.053], [1.566, 9.374, 17.725], [1.932, 4.282, 20.443], [4.208, 9.242, 17.612], [9.711, 4.556, 17.995], [7.545, 7.844, 20.364], [9.334, 4.408, 19.979], [3.244, 6.058, 23.119], [5.831, 0.805, 24.221], [4.687, 9.555, 24.646], [7.126, 2.554, 24.591], [2.5, 0.706, 20.534], [5.896, 5.475, 18.699], [9.939, 6.053, 24.644], [1.828, 4.306, 22.636], [3.202, 9.347, 20.922], [8.495, 2.552, 23.12], [8.495, 6.053, 23.118], [4.685, 2.559, 24.647], [7.418, 1.06, 19.142], [8.751, 7.66, 16.148], [0.627, 0.015, 20.361], [9.606, 4.301, 22.835], [3.017, 2.592, 21.039], [3.245, 2.558, 23.119], [7.078, 0.805, 22.634], [5.271, 1.41, 17.055], [5.83, 4.307, 24.222], [5.722, 10.31, 18.263], [7.076, 4.307, 22.636], [2.318, 1.2, 18.621], [1.828, 0.808, 22.634], [9.606, 7.804, 22.832], [4.298, 7.622, 20.318], [7.327, 4.109, 19.304], [2.222, 3.959, 18.377], [6.401, 2.444, 20.089], [0.27, 2.982, 20.314], [4.357, 7.807, 22.832], [9.938, 9.553, 24.646], [9.319, 0.824, 20.186], [0.496, 5.584, 20.139], [0.906, 4.861, 17.136], [8.554, 9.607, 21.028], [2.018, 0.51, 13.776], [3.548, 4.774, 12.219], [9.072, 8.458, 18.881], [8.645, 3.817, 14.56], [8.487, 9.65, 14.66], [8.592, 6.175, 20.948], [0.162, 2.366, 13.583], [3.325, 8.184, 12.204], [0.412, 8.941, 13.381], [0.506, 7.971, 20.436], [6.56, 2.713, 15.48], [6.06, 5.295, 16.67], [8.369, 2.507, 20.987], [7.734, 5.945, 14.915], [1.071, 0.487, 17.283], [7.261, 9.474, 17.176], [4.592, 10.042, 14.241], [5.434, 0.495, 13.153], [5.836, 4.099, 11.769], [0.25, 10.275, 15.615], [2.385, 6.527, 13.39]]}, "structure_after_r2SCAN": {"cell_angstrom": [10.5, 10.5, 30.0], "elements": "Si Si O O O O Si Si O Si Si Si O O Si O O O O O Si Si Si O Si Si O O Si Si O Si O O O O O Si Si O O O O O O O O O O O Si O Si O O O Si O O O Si O O O O O O O O Si Si O O O O O O O O Hf Hf O Hf Hf O O Hf O O Hf Hf O O O Hf O O O O O O O Hf O O Hf Hf Hf Hf O O Hf Hf O O O Hf Hf O O O O O O Hf O O Hf Hf O O O O Hf O O Hf O O O Hf O Hf O O O O O Sr O O O O Sr Sr O O Sr Tc O O Tc Sr O Sr", "tags": "010100010111011111010101011000001110111100011011101101011010000110011010122222112222222112211212121211111112222112212221112122121212211111221111111111111111111111111", "positions_angstrom": [[0.085, 1.847, 6.424], [1.51, 8.67, 9.464], [5.733, 1.923, 9.087], [4.832, 1.42, 19.252], [9.48, 2.924, 5.793], [9.494, 8.159, 6.364], [8.336, 3.964, 6.42], [-0.011, 9.652, 11.686], [6.788, 7.422, 6.135], [2.684, 4.041, 11.046], [6.88, 1.196, 10.015], [1.147, 1.724, 12.553], [6.843, 3.628, 5.846], [2.586, 9.745, 10.036], [3.838, 9.154, 10.954], [10.516, 5.042, 12.367], [5.777, 5.045, 13.825], [8.907, 9.824, 11.738], [8.656, 5.58, 6.316], [6.69, 9.306, 12.739], [0.212, 9.227, 6.716], [10.467, 4.886, 10.711], [4.4, 2.756, 8.692], [9.832, 3.483, 10.233], [8.275, 7.118, 6.796], [8.086, 6.514, 9.858], [0.511, 8.457, 10.746], [4.267, 8.167, 5.353], [3.259, 9.254, 6.103], [3.869, 7.798, 8.472], [1.657, 8.867, 5.992], [5.261, 3.991, 6.107], [6.845, 1.248, 14.045], [7.145, 5.305, 10.188], [7.272, 7.297, 17.88], [4.216, 2.88, 5.482], [4.626, 10.502, 11.486], [8.179, 8.367, 17.007], [4.93, 5.315, 15.163], [3.769, 3.416, 9.998], [1.594, 2.156, 5.875], [10.28, 0.24, 6.228], [2.362, 7.375, 8.9], [4.659, 8.197, 9.851], [0.493, 0.672, 11.501], [8.092, 7.309, 8.417], [8.345, 1.551, 9.424], [2.049, 2.728, 11.742], [6.665, 1.715, 11.526], [3.715, 9.208, 7.674], [1.348, 9.909, 14.269], [7.763, 7.646, 11.026], [5.203, 6.975, 6.032], [4.122, 4.007, 15.693], [8.313, 3.641, 8.001], [4.243, 6.869, 17.991], [7.445, 9.202, 11.321], [0.012, 2.103, 8.026], [9.679, 6.116, 10.071], [4.516, 6.73, 7.472], [3.172, 1.799, 6.152], [5.078, 5.465, 5.407], [3.427, 1.845, 7.763], [0.74, 4.812, 14.898], [1.521, 4.86, 10.25], [3.462, 0.288, 5.596], [4.916, 3.97, 7.719], [2.371, 8.868, 14.863], [6.894, 10.052, 10.062], [9.313, 2.744, 8.894], [10.232, 4.167, 13.766], [0.502, 9.185, 8.334], [6.043, 9.343, 19.517], [4.456, 4.678, 22.281], [1.979, 2.923, 24.039], [4.788, 6.428, 24.093], [10.038, 2.92, 24.094], [1.979, 6.425, 24.04], [1.536, 7.08, 16.935], [3.895, 2.873, 17.296], [3.345, 9.925, 22.566], [7.228, 9.926, 24.038], [5.933, 8.174, 23.668], [0.682, 4.67, 23.669], [4.456, 1.176, 22.282], [1.928, 8.175, 22.08], [0.681, 8.171, 23.668], [5.964, 6.82, 20.004], [4.545, 2.19, 13.102], [0.684, 1.171, 23.669], [8.596, 9.924, 22.566], [10.017, 1.413, 17.622], [3.964, 6.631, 15.157], [9.708, 1.172, 22.281], [3.213, 7.972, 16.495], [7.178, 8.171, 22.081], [1.723, 1.948, 15.897], [1.979, 9.923, 24.039], [3.121, 6.465, 20.404], [7.23, 6.426, 24.04], [5.026, 3.912, 18.572], [1.645, 9.726, 17.349], [2.042, 4.656, 19.925], [4.208, 9.37, 17.608], [9.622, 4.598, 17.509], [7.654, 8.148, 19.838], [9.377, 4.676, 19.484], [3.344, 6.427, 22.566], [5.931, 1.174, 23.668], [4.787, 9.924, 24.093], [7.226, 2.923, 24.038], [2.679, 1.073, 20.015], [5.964, 5.75, 18.239], [10.039, 6.422, 24.091], [1.928, 4.674, 22.083], [3.288, 9.713, 20.418], [8.595, 2.921, 22.567], [8.595, 6.422, 22.566], [4.785, 2.927, 24.094], [7.445, 1.356, 18.677], [8.645, 7.858, 15.564], [0.771, 0.399, 19.699], [9.706, 4.67, 22.282], [3.141, 2.986, 20.481], [3.345, 2.926, 22.566], [7.178, 1.173, 22.082], [5.332, 1.66, 16.639], [5.93, 4.675, 23.67], [5.787, 10.604, 17.861], [7.175, 4.676, 22.083], [2.467, 1.519, 18.061], [1.928, 1.176, 22.081], [9.706, 8.173, 22.279], [4.406, 8.051, 19.694], [7.366, 4.383, 18.906], [2.304, 4.243, 17.875], [6.45, 2.715, 19.683], [0.386, 3.344, 19.892], [4.457, 8.176, 22.28], [10.038, 9.922, 24.093], [9.414, 1.138, 19.72], [0.582, 5.852, 19.253], [0.865, 5.225, 16.914], [8.712, 9.922, 20.472], [1.963, 0.731, 13.565], [3.46, 4.967, 12.051], [9.153, 8.709, 18.278], [8.707, 4.366, 14.177], [8.447, 10.034, 14.371], [8.755, 6.496, 20.403], [0.052, 2.582, 13.418], [3.291, 8.324, 12.161], [0.341, 9.148, 13.224], [0.661, 8.276, 19.787], [7.085, 3.197, 15.508], [6.173, 5.498, 16.235], [8.476, 2.829, 20.46], [7.64, 6.559, 13.726], [1.036, 0.81, 16.98], [7.246, 9.705, 16.717], [4.654, 10.255, 14.167], [5.418, 0.741, 13.05], [5.754, 4.077, 11.594], [0.263, 10.461, 15.402], [2.25, 6.647, 13.228]]}, "run_times": ["melt and quench of 2 cells with the learned potential PET-MAD, 64 runs (165 atoms): 2,570 to 5,866 s each on 4 vCPUs (AMD EPYC, Intel Xeon).", "r²SCAN relaxation, 127 runs (165 atoms): 171 to 1,228 s each on 16 vCPUs (AMD EPYC, Intel Xeon).", "HSE06 single point, 4 runs (165 atoms): 699 to 2,235 s each on 16 vCPUs (AMD EPYC, Intel Xeon)."]}